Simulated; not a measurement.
{"step": "HCHO* → HCO* + H*", "covered_by": "(Cp)*, 3 in the cell, or 1.9 a nm²", "abbreviations": {"Cp": "cyclopentadienyl, C5H5"}, "face": "Ru(0001)", "about": "Part of a network of reactions for the thermal atomic layer deposition of Ru on itself. The slab was cut from the crystal at rev-vdW-DF2's lattice (a = 2.711, c = 4.276 Å), and is 6.4 Å thick, with its lowest 50% of atoms held. In rev-vdW-DF2's tests of this slab with Cl, CO and an adatom, a finer k-mesh than the energies' moved an energy of adsorption by up to 0.01 eV (0.5%), a wider cell (where the site was the same) by 0.01 eV (0.6%), and more held layers by 0.07 eV (3.3%), where the percentages are of those energies' mean size.", "method": "Plane-wave PAW DFT in our DFT code. rev-vdW-DF2 made the structures and vibrations, from starts that learned potentials proposed, and r²SCAN+rVV10, optB88-vdW and RPBE are single points on those structures. optB88-vdW is close kin to rev-vdW-DF2, so their agreement shows little. RPBE has no dispersion, so it binds large fragments too weakly, to the slab and to each other. A star marks what is adsorbed. Energies are electronic, with no zero-point energy unless they say so. PET-MAD ran with D3 dispersion. The slab is Ru100, with its lowest 50 atoms held, in a cell of 1.59 nm² by 22.5 Å, with a dipole correction. Its k-mesh is 2×2 shifted for structures and 3×3 shifted for energies, which are extrapolated from a Gaussian smearing of 0.2 eV. Each energy had a search for lower electronic states. rev-vdW-DF2's also tested for a magnet, and the other methods have spin only where it found one. In a bond or a structure the slab's atoms are marked (s) and the layer's (l), and z is from the slab's highest atom under the layer alone. Atoms count as bonded within 1.22 times the sum of their covalent radii plus 0.1 Å, and hollows of different stacking aren't told apart. Wavenumbers are with the slab held still, so by the reduced mass the stretch of a bond to one of its atoms is too low, by up to about half where that atom is much the lighter. The layer is held still too, so the stretch of a heavy atom's bond to one of its light atoms can be several times too low. The layer's copies are spectators, and whatever the equation names is added to them. Every structure has that same count, which stay whole on the slab but are arranged anew, and its energy is taken against the layer alone, as its own search arranged it, which needn't be the lowest way. What is added can squeeze the spectators into the rest of a small cell, which can cost more than on a wide face at this coverage. Only a metal atom that is added, bare or in a complex, may bond to spectators, and not if one of its ligands is their like. Any other bond to one counts as another species, and so as another step. Whether such a layer would form, or last at a process's temperature, isn't tested here. Each reactant and product is at its lowest found, in a cell of its own with the whole layer.", "the_layer_alone_in_rev-vdW-DF2": {"copies_by_their_bonds": {"C to 1 Ru (×5)": 3}}, "search": "The learned potential PET-MAD began 18 scans and 40 guesses with the bonds half made, tried tops in 64 further arrangements of the spectators, and refined the lowest. DFT tried 3 of its lowest paths, and a lower one may exist. Moves between sites, of the spectators too, are taken to be faster than the step.", "known_errors": ["Against 15 barriers of small molecules on Ru, Rh, Ir and NiAl, derived from measurements (three are those of functionals that match molecular beams, one of them RPBE), the mean absolute error was 0.41 eV (46% of the mean size) in rev-vdW-DF2, 0.50 (55%) in r²SCAN+rVV10, 0.35 (39%) in optB88-vdW and 0.16 (18%) in RPBE. On average rev-vdW-DF2 put the 7 from the gas 0.56 eV (77%) too low, the 5 splittings on the surface 0.29 eV (31%) too low and the 3 recombinations 0.28 eV (22%) too high. In rev-vdW-DF2, 29 differences between them of over 0.2 eV (0.87 on average) were 58% off, and 86% had the right sign. So rev-vdW-DF2 missed our pass mark (0.2 eV and 25%, with differences under 50% off and 85% right in sign). RPBE met it. Trends between faces are barely tested. No measured case had a halogen, a precursor or a large ligand, or was on Mo or a silicide.", "That check is of clean faces. Among spectators only two values were checked, water's binding among O on Ru and CO's barrier to burning among O on Rh (with 0.44 of a layer, against the measured 0.5), and the mean absolute error was 0.18 eV (20% of the mean size) in rev-vdW-DF2, 0.33 (37%) in r²SCAN+rVV10, 0.18 (21%) in optB88-vdW and 0.27 (30%) in RPBE. These are too few for a pass.", "A lower arrangement may exist. A fragment that is no step's reactant has seldom had such a start.", "Of 161 random states and tops on covered faces, a search twice as long from another seed found one lower by over 0.1 eV for 29 (18%), by 1.12 eV at most, and only a higher one for 25. It found one for 1 of the 2 that had none.", "In 14 random cases with no spin in the narrower cells, VASP's r²SCAN+rVV10 gave the saddles' heights over their two ends within 0.008 eV of this program's on average (1.0% of their mean size), and 0.04 eV at worst."], "outcome": "The top is a saddle that was converged on DFT's forces, with a negative curvature along its mode. DFT relaxations from its two sides gave the structures before and after it. Those could stop at 0.05 eV/Å, so either may be a shelf and no true minimum.", "top_above_the_reactants_eV": {"covered": {"rev-vdW-DF2": 0.16, "r²SCAN+rVV10": 0.23, "optB88-vdW": 0.14, "RPBE": 0.08, "range": "0.15 eV, 98% of their mean size (0.09 eV without RPBE)"}, "clean": {"rev-vdW-DF2": 0.13, "r²SCAN+rVV10": 0.1, "optB88-vdW": 0.21, "RPBE": 0.14}}, "top_above_the_free_molecule_eV": {"covered": {"rev-vdW-DF2": -1.26, "r²SCAN+rVV10": -1.49, "optB88-vdW": -1.18, "RPBE": -0.37, "range": "1.12 eV, 104% of their mean size (0.31 eV without RPBE)", "signs": "agree"}, "clean": {"rev-vdW-DF2": -1.27, "r²SCAN+rVV10": -1.51, "optB88-vdW": -1.15, "RPBE": -0.45}}, "rise_of_the_top_from_the_clean_face_eV": {"rev-vdW-DF2": 0.0, "r²SCAN+rVV10": 0.02, "optB88-vdW": -0.03, "RPBE": 0.07, "range": "0.10 eV, of values near zero (0.05 eV without RPBE)", "signs": "too near zero to tell"}, "rates": {"about": "By transition-state theory, at kT/h over the highest in free energy of the top and the two sides, with no tunnelling, diffusion or count of equivalent paths. Where two fragments meet, a constant is per site, and is to be multiplied by both coverages. The adsorbate's atoms vibrate harmonically on a rigid slab, with imaginary modes and those under 50 cm⁻¹ raised to that, which understates the entropy of what is loosely bound. They leave out the layer's own vibrations and the entropy of its arrangements. The products apart have no energy here, so no rise to them is counted.", "°C": [200, 300, 400], "forward": {"rev-vdW-DF2_zero_point_change_to_the_top_eV": -0.07, "rev-vdW-DF2_prefactor_over_the_top_at_300_°C_per_s": "6.0e+12", "log10_rate_constant_per_s": {"rev-vdW-DF2": [11.8, 12.0, 12.1], "r²SCAN+rVV10": [11.0, 11.4, 11.6], "optB88-vdW": [12.0, 12.2, 12.3], "RPBE": [12.6, 12.7, 12.7], "range": [1.6, 1.3, 1.1], "range_without_RPBE": [1.0, 0.8, 0.7]}}, "from_the_gas": {"about": "Of an ideal gas that is trapped at every collision, and then either leaves or takes this step, on 15 sites a nm². It assumes a free way to where the path begins, which may be a ready hole in the layer, so the real chance may be orders of magnitude lower.", "collisions_per_site_and_s_at_10_Pa": [15000.0, 13000.0, 12000.0], "log10_chance_per_collision_if_the_way_in_is_free": {"rev-vdW-DF2": [0.0, 0.0, 0.0], "r²SCAN+rVV10": [0.0, 0.0, 0.0], "optB88-vdW": [0.0, 0.0, 0.0], "RPBE": [-0.1, -0.4, -0.8], "range": [0.1, 0.4, 0.8], "range_without_RPBE": [0.0, 0.0, 0.0]}}}, "in_rev-vdW-DF2": {"apart": {"HCHO*": "C to 3 Ru; O to 1 Ru", "H*": "H to 3 Ru"}, "along_the_path": {"before": {"eV_against_the_top_on_the_structures_mesh": -0.11, "parting_C1–H2_Å": 1.21, "bonded": "C to 2 Ru; H to 1 Ru; O to 1 Ru"}, "top": {"eV_against_the_top_on_the_structures_mesh": 0.0, "parting_C1–H2_Å": 1.57, "bonded": "C to 2 Ru; H to 1 Ru; O to 1 Ru"}, "after": {"eV_against_the_top_on_the_structures_mesh": -0.53, "parting_C1–H2_Å": 2.96, "bonded": "C to 2 Ru; H to 3 Ru; O to 1 Ru"}}, "at_the_top": {"bonds_to_the_slab_Å": {"C1–Ru(s)": [2.14, 2.21], "H2–Ru(s)": [1.68], "O4–Ru(s)": [2.08]}, "own_bonds_Å": {"C1–H3": 1.11, "C1–O4": 1.33}, "bader_charge_e": -0.7, "bader_charges_e": {"C1": 0.39, "H2": -0.09, "H3": 0.03, "O4": -1.03}, "work_function_eV": {"the_layer_alone": 3.97, "with_it": 3.97}, "wavenumbers_cm-1": "690i 175 191 284 368 500 609 914 1114 1204 1799 2847", "to_the_nearest_spectators_Å": ["O4–H(l) 2.31", "H3–H(l) 2.39", "O4–H(l) 2.80"], "structure_Å": "C1 0.00 0.00 1.62; H2 1.50 -0.44 1.65; H3 -0.20 -0.66 2.49; O4 -0.11 1.30 1.89; Ru(s) -1.25 -0.42 -0.06; Ru(s) 1.41 -0.44 -0.03; Ru(s) 0.06 1.95 -0.08; H(l) 2.06 1.82 2.48; H(l) -1.82 -2.42 2.56; H(l) -0.58 3.99 2.50"}}, "notes": ["HCO* has no energy on this layer, as no state was found in which both stay whole, with no bond between them that would count as another species.", "Some of the clean face's values are from a cell of another width."], "doubts": ["The barrier to getting through the layer from the gas has no estimate here, and may be what limits this step."], "run_times": ["a search for a fragment's layers with the learned potential PET-MAD (180 atoms): 3,117 s on 16 vCPUs (AMD EPYC).", "anneals by molecular dynamics, and relaxations with a learned potential, and not DFT (130 atoms): 112 s on one shared H100.", "relaxations with a learned potential, and not DFT (130 atoms): 1 s on one shared H100.", "rev-vdW-DF2 relaxation of a slab in our DFT code, 4 runs (130 atoms): 353 to 556 s each on 16 vCPUs (AMD EPYC).", "rev-vdW-DF2 single point on a slab in our DFT code, with a search for lower electronic states, 4 runs (130 to 134 atoms): 76 to 1,500 s each on 16 vCPUs (AMD EPYC, Intel Xeon).", "a search for a fragment's poses with the learned potential PET-MAD (104 atoms): 192 s on 16 vCPUs (AMD EPYC).", "a search for a step's saddles with the learned potential PET-MAD, 2 runs (104 to 134 atoms): 1,226 to 1,720 s each on 16 vCPUs (AMD EPYC, Intel Xeon).", "a search for a fragment's poses among spectators with the learned potential PET-MAD (134 atoms): 537 s on 16 vCPUs (AMD EPYC).", "rev-vdW-DF2 search for a saddle and its ends in our DFT code, with the learned potential PET-MAD choosing the steps (134 atoms): 2,570 s on 16 vCPUs (AMD EPYC).", "r²SCAN+rVV10 single point on a slab in our DFT code, with a search for lower electronic states, 2 runs (130 to 134 atoms): 390 to 433 s each on 16 vCPUs (AMD EPYC).", "optB88-vdW single point on a slab in our DFT code, with a search for lower electronic states, 2 runs (130 to 134 atoms): 104 to 132 s each on 16 vCPUs (AMD EPYC).", "RPBE single point on a slab in our DFT code, with a search for lower electronic states, 2 runs (130 to 134 atoms): 78 to 126 s each on 16 vCPUs (AMD EPYC).", "rev-vdW-DF2 force constants of an adsorbate by finite differences in our DFT code (134 atoms): 1,024 s on 16 vCPUs (Intel Xeon)."]}